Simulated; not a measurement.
{"formula": "NiPd3Te8", "space_group": "C2/m", "property": "plasma frequency and Fermi velocity", "method": {"name": "r²SCAN+rVV10", "program": "The DFT code and BoltzTraP2 26.3.1", "known_error": "In our tests on 28 metals, its plasma frequencies missed the measured ones by 13% in the median and were mostly too high, most of all in the magnets Fe and FeSn, at 1.7 and 2.6 times the measured."}, "notes": ["BoltzTraP2 interpolated the bands from 11106 irreducible k-points. The sums over the Fermi surface are at 300 K, without spin–orbit coupling. The plasma frequency is Drude's, unscreened. All electrons are taken to have one mean free path λ, which isn't calculated. Correlations that make electrons heavier are left out."], "structure": {"cell": {"a": 10.354, "b": 8.017, "c": 8.659, "beta": 126.72}, "sites": [["Ni", "2a", 0, 0, 0], ["Pd", "2b", 0, 0.5, 0], ["Pd", "4f", 0.25, 0.25, 0.5], ["Te", "4i", 0.0316, 0, 0.321], ["Te", "4i", 0.4675, 0, 0.6668], ["Te", "8j", 0.2096, 0.2412, 0.1603]], "relaxed_in": "r²SCAN+rVV10", "starting_structure": "a calculated one from the Alexandria database"}, "values": {"plasma_frequency_eV": 4.74, "rms_fermi_velocity_1e5_m_per_s": 6.64, "resistivity_times_mean_free_path_1e-16_ohm_m2": 16.1, "lowest_plasma_frequency_eV": 4.45, "highest_plasma_frequency_eV": 5.0, "resistivity_times_mean_free_path_along_best_axis_1e-16_ohm_m2": 15.1, "resistivity_times_mean_free_path_along_worst_axis_1e-16_ohm_m2": 17.0}, "ground_state": {"method": "r²SCAN+rVV10", "program": "dft", "energy_above_hull_meV_per_atom": 4, "magnetic_order": "none"}, "notes_on_the_results": {"notes": ["The plasma frequency is 5.00 eV along b, 4.74 at 13° from the normal to the ab plane and 4.45 at 13° from a, with a root mean square of 4.74. On their own k-mesh, these sums have 0.47 states per eV and atom at the Fermi level.", "The resistivity times λ is 15.1 × 10⁻¹⁶ Ω m² along b, 16.2 at 5° from the normal to the ab plane and 17.0 at 5° from a, with a harmonic mean of 16.1."]}, "run_times": {"this_property": ["r²SCAN+rVV10 single point with band energies, 25 runs (12 atoms, 160 k-points): from 17 s (bands at 88 k-points) to 69 s (bands at 1,010 k-points) on 16 vCPUs (AMD EPYC), summing to 20 min.", "BoltzTraP2, band interpolation and Boltzmann transport, 4 runs (12 atoms, 10 bands): from 8 s (201 irreducible k-points) to 27 s (1,433 irreducible k-points) on 4 vCPUs (AMD EPYC), summing to 58 s.", "BoltzTraP2, band interpolation and Boltzmann transport, 2 runs (12 atoms, 10 bands): 50 s (4,008 irreducible k-points) and 7.9 min (11,106 irreducible k-points) on 32 vCPUs (AMD EPYC).", "Together these used 10 vCPU-hours."]}}